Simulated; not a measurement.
{"formula": "ScPdAuZn", "space_group": "F-43m", "property": "plasma frequency and Fermi velocity", "method": {"name": "r²SCAN", "program": "The DFT code and BoltzTraP2 26.3.1", "known_error": "In our tests on 28 metals, its plasma frequencies missed the measured ones by 13% in the median and were mostly too high, most of all in the magnets Fe and FeSn, at 1.7 and 2.6 times the measured."}, "notes": ["BoltzTraP2 interpolated the bands from 120 irreducible k-points. The sums over the Fermi surface are at 300 K, without spin–orbit coupling. The plasma frequency is Drude's, unscreened. All electrons are taken to have one mean free path λ, which isn't calculated. Correlations that make electrons heavier are left out."], "structure": {"cell": {"a": 6.42}, "sites": [["Sc", "4a", 0, 0, 0], ["Pd", "4c", 0.25, 0.25, 0.25], ["Au", "4d", 0.75, 0.75, 0.75], ["Zn", "4b", 0.5, 0.5, 0.5]], "relaxed_in": "r²SCAN", "starting_structure": "a calculated one from the Open Quantum Materials Database"}, "values": {"plasma_frequency_eV": 6.4, "rms_fermi_velocity_1e5_m_per_s": 7.62, "resistivity_times_mean_free_path_1e-16_ohm_m2": 9.4}, "ground_state": {"method": "r²SCAN", "program": "dft", "energy_above_hull_meV_per_atom": 43, "magnetic_order": "none"}, "notes_on_the_results": {"notes": ["On their own k-mesh, these sums have 0.45 states per eV and atom at the Fermi level."]}, "run_times": {"this_property": ["r²SCAN single point with band energies, 3 runs (4 atoms, 9×9×9 k-mesh): from 8 s (bands at 47 k-points) to 21 s (bands at 320 k-points) on 4 vCPUs (AMD EPYC), summing to 39 s.", "BoltzTraP2, band interpolation and Boltzmann transport, 2 runs (4 atoms, 4 bands): 10 s (120 irreducible k-points) and 11 s (47 irreducible k-points) on 4 vCPUs (Intel Xeon).", "Together these used 4.0 vCPU-minutes."]}}